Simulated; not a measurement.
{"formula": "Hg2Mo2O7", "space_group": "P-1", "property": "lattice thermal conductivity", "of": {"temperature_K": 300}, "method": {"name": "the phonons' Boltzmann equation with three-phonon, four-phonon and isotope scattering, and wave-like tunnelling between branches, on forces from r²SCAN", "program": "The DFT code, phono3py 4.13 and FourPhonon 1.3, with our own scripts for the force constants", "known_error": "In our test of r²SCAN near 300 K on 44 crystals that are bonded in three dimensions, it lay typically 13% above single crystals' measured values and 50% above polycrystals', and one in ten was off by a factor of 2."}, "notes": ["The crystal is taken as perfectly ordered, and any mixing of its elements on one kind of site, as in a solid solution, would usually lower the conductivity, and greatly if their masses differ widely.", "The conductivity is a mean over directions, for the perfect lattice as it is at 0 K, whether or not that survives to this temperature.", "The force constants were fitted to the forces in 142 randomly displaced supercells, with Born charges found by perturbation theory with r²SCAN.", "The strongest bonds set the cubic forces' share, which says little of a loosely held atom.", "The carriers' medians are weighted by the heat that each mode carries, and that of the free path needn't be the product of the other two. These medians follow whichever modes still carry the heat, so more scattering can raise them.", "The carriers' speed along a direction is only its part that way, and the figures that name no direction are of the mean.", "Branches are counted from the lowest at each wavevector.", "The phonons' mesh has 343 wavevectors, and a listed mode's share of the heat is that of all its equivalent wavevectors together. The modes nearest Γ also stand for the longer waves that the mesh misses, so their shares, and those of the lowest frequencies, depend on the mesh. The four-phonon rates are sampled at random, so the lifetime and share of a mode that is scattered mostly that way can be far off.", "Tunnelling between branches is in the conductivity, and is left out of the shares of the heat and of the medians.", "An element's sites are numbered in the order in which the structure lists them.", "Wavevectors q are in the reciprocal axes of the conventional cell.", "The values leave out spin–orbit coupling.", "The remaining notes are on the crystal's structure and ground state.", "The gap in r²SCAN is typically 20 to 30% too narrow, by our tests."], "structure": {"cell": {"a": 7.075, "b": 7.173, "c": 8.173, "alpha": 64.68, "beta": 66.87, "gamma": 67.11}, "sites": [["Hg", "2i", 0.1259, 0.3249, 0.3792], ["Hg", "2i", 0.3172, 0.173, 0.6335], ["Mo", "2i", 0.2004, 0.6219, 0.8787], ["Mo", "2i", 0.3098, 0.8728, 0.1367], ["O", "2i", 0.0344, 0.5, 0.8364], ["O", "2i", 0.0963, 0.0955, 0.1646], ["O", "2i", 0.2031, 0.7855, 0.0094], ["O", "2i", 0.2685, 0.6836, 0.3548], ["O", "2i", 0.3234, 0.7524, 0.6536], ["O", "2i", 0.3991, 0.3923, 0.9458], ["O", "2i", 0.4692, 0.0455, 0.8487]], "relaxed_in": "r²SCAN", "starting_structure": "a calculated one from the Materials Project"}, "values": {"conductivity_W_per_m_K": 2.1, "conductivity_by_axis_W_per_m_K": {"a": 2.7, "b": 1.8, "c": 2.5}, "principal_conductivities_W_per_m_K": [1.1, 1.8, 3.4], "isotopically_pure_conductivity_W_per_m_K": 2.1, "conductivity_in_100_nm_grains_W_per_m_K": 1.7, "conductivity_by_axis_within_one_100_nm_grain_W_per_m_K": {"a": 2.2, "b": 1.6, "c": 2.1}, "frequency_below_which_heat_is_carried_in_100_nm_grains_cm-1": {"50%": 58, "90%": 606}, "percent_of_heat_by_the_lowest_three_branches_in_100_nm_grains": 39, "lattice_thermal_diffusivity_mm2_per_s": 0.98, "isochoric_heat_capacity_MJ_per_m3_K": 2.12, "heat_carriers": {"median_free_path_nm": 10, "median_speed_km_per_s": 1.9, "median_lifetime_ps": 7.2, "percent_of_heat_capacity_that_carries_half_the_heat": 1.7}, "heat_carriers_along_the_best_direction": {"median_speed_km_per_s": 1.8, "median_lifetime_ps": 7.1, "percent_of_heat_capacity_that_carries_half_the_heat": 0.76}, "heat_carriers_along_the_worst_direction": {"median_speed_km_per_s": 1.0, "median_lifetime_ps": 9.9, "percent_of_heat_capacity_that_carries_half_the_heat": 0.52}, "frequency_below_which_heat_is_carried_cm-1": {"50%": 41, "90%": 589}, "percent_of_heat_by_frequency_cm-1": {"0 to 100": 73, "100 to 200": 8, "200 to 300": 4, "300 to 400": 2, "400 to 500": 0, "500 to 600": 4, "600 to 700": 3, "700 to 800": 1, "over 800": 4}, "percent_of_heat_by_branch": {"1": 14, "2": 24, "3": 12, "4": 2, "5": 4, "6": 1, "7 to 66": 43}, "modes_that_carry_the_most_heat": [{"branch": 3, "at": "q = (0, 0, 1/7)", "equivalent_wavevectors": 2, "frequency_cm-1": 26, "speed_km_per_s": 4.8, "lifetime_ps": 26, "percent_of_heat": 4.3}, {"branch": 2, "at": "q = (0, 1/7, 0)", "equivalent_wavevectors": 2, "frequency_cm-1": 17, "speed_km_per_s": 3.4, "lifetime_ps": 36, "percent_of_heat": 3.3}, {"branch": 2, "at": "q = (0, 0, 1/7)", "equivalent_wavevectors": 2, "frequency_cm-1": 15, "speed_km_per_s": 2.6, "lifetime_ps": 43, "percent_of_heat": 2.1}, {"branch": 3, "at": "q = (1/7, 0, 0)", "equivalent_wavevectors": 2, "frequency_cm-1": 27, "speed_km_per_s": 3.7, "lifetime_ps": 19, "percent_of_heat": 2.0}, {"branch": 2, "at": "q = (1/7, 1/7, −1/7)", "equivalent_wavevectors": 2, "frequency_cm-1": 25, "speed_km_per_s": 3.8, "lifetime_ps": 18, "percent_of_heat": 1.4}, {"branch": 2, "at": "q = (1/7, 1/7, 1/7)", "equivalent_wavevectors": 2, "frequency_cm-1": 21, "speed_km_per_s": 2.3, "lifetime_ps": 30, "percent_of_heat": 1.3}, {"branch": 2, "at": "q = (0, 1/7, 1/7)", "equivalent_wavevectors": 2, "frequency_cm-1": 19, "speed_km_per_s": 2.9, "lifetime_ps": 20, "percent_of_heat": 1.3}, {"branch": 1, "at": "q = (1/7, 1/7, 1/7)", "equivalent_wavevectors": 2, "frequency_cm-1": 15, "speed_km_per_s": 1.9, "lifetime_ps": 37, "percent_of_heat": 1.1}], "heat_capacity_weighted_anharmonic_linewidth_percent_of_frequency": 3.0, "cubic_forces_at_classical_thermal_displacements_percent_of_harmonic": 15, "four_phonon_percent_of_heat_carrying_phonons_scattering": 18, "tunnelling_percent_of_conductivity": 17}, "ground_state": {"method": "r²SCAN", "program": "dft", "energy_above_hull_meV_per_atom": 0, "magnetic_order": "none"}, "notes_on_the_results": {"notes": ["The direction of the lowest principal value lies 33° from the normal to a and b.", "The conductivity would be 22% higher without four-phonon scattering, and 1% lower in the relaxation-time approximation.", "Our own correction for the longest sound waves, which phono3py's mesh samples poorly, gives 10% of the conductivity.", "The grains' walls are taken to scatter every phonon. The conductivity in grains includes 0.36 W/(m K) of tunnelling, which was calculated again with the walls' scattering added to the modes' widths. The values by axis within one grain include tunnelling.", "Tunnelling isn't calculated again for the mean values without four-phonon scattering and with one isotope of each element, but is held at 0.36 W/(m K).", "By the fitted force constants, the lowest optical mode at Γ is 36 cm⁻¹, with 86% of its kinetic energy on Hg (51% on Hg1 and 35% on Hg2); and the lowest mode of the waves that double the cell, at q = (1/2, 1/2, 0), is 19 cm⁻¹, with 45% of its kinetic energy on O (13% on O5 and 12% on O4), 30% on Mo (16% on Mo1 and 14% on Mo2) and 26% on Hg (20% on Hg2). Under 40 cm⁻¹ the fit can be off by tens of cm⁻¹, and can hide a weak instability. A mode can be low because its atoms are heavy, so these shares needn't show which atom is held most loosely.", "A separate calculation of its harmonic spectrum, by frozen waves, found no imaginary mode at its own wavevectors."]}, "run_times": {"this_property": ["Drawing of randomly displaced supercells: 4 s on 4 vCPUs (AMD EPYC).", "r²SCAN single point, 98 runs: from 13 s (88 atoms, 2 k-points) to 2.4 min (88 atoms, 4 k-points) on 4 vCPUs, summing to 68 min.", "r²SCAN single point, 46 runs: from 5 s (66 atoms, 4 k-points) to 54 s (110 atoms, 4 k-points) on 16 vCPUs, summing to 11 min.", "r²SCAN single point, 2 runs: 4 s (66 atoms, 9 k-points) and 4 s (110 atoms, 2×2×2 k-mesh) on one H100 GPU.", "r²SCAN DFPT permittivity and Born charges with their ground state (22 atoms, 48 k-points, further k-points of its own for the field's response): 46 s on 16 vCPUs (Intel Xeon).", "phono3py and FourPhonon, phonon Boltzmann transport with three-phonon scattering and randomly sampled four-phonon processes, after a fit of force constants to given forces (22 atoms, 343 three-phonon q-points): 18 min on 16 vCPUs (AMD EPYC).", "Together these used 12 vCPU-hours and 7 s of an H100."]}}